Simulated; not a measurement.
{"formula": "CuPtCl5", "space_group": "C2/c", "property": "plasma frequency and Fermi velocity", "method": {"name": "r²SCAN+U+rVV10 (U = 3 eV on Cu)", "program": "The DFT code and BoltzTraP2 26.3.1", "known_error": "In our tests on 28 metals, its plasma frequencies missed the measured ones by 13% in the median and were mostly too high, most of all in the magnets Fe and FeSn, at 1.7 and 2.6 times the measured."}, "notes": ["BoltzTraP2 interpolated the bands from 475 irreducible k-points. The sums over the Fermi surface are at 300 K, without spin–orbit coupling. The plasma frequency is Drude's, unscreened. All electrons are taken to have one mean free path λ, which isn't calculated. Correlations that make electrons heavier are left out.", "The remaining notes are on the crystal's structure and ground state.", "The ground state's two gaps alone don't show whether spin–orbit coupling has inverted the bands."], "caution": "Some of these results are doubtful; see the notes after them.", "structure": {"cell": {"a": 8.931, "b": 9.249, "c": 8.943, "beta": 118.66}, "sites": [["Cu", "4e", 0, 0.368, 0.25], ["Pt", "4a", 0, 0, 0], ["Cl", "4e", 0, 0.9113, 0.25], ["Cl", "8f", 0.0486, 0.2472, 0.485], ["Cl", "8f", 0.2071, 0.4544, 0.8474]], "relaxed_in": "r²SCAN+U+rVV10 (U = 3 eV on Cu)", "starting_structure": "a calculated one from the Alexandria database"}, "values": {"plasma_frequency_eV": 0.52, "rms_fermi_velocity_1e5_m_per_s": 1.18, "resistivity_times_mean_free_path_1e-16_ohm_m2": 252, "lowest_plasma_frequency_eV": 0.29, "highest_plasma_frequency_eV": 0.8, "resistivity_times_mean_free_path_along_best_axis_1e-16_ohm_m2": 128, "resistivity_times_mean_free_path_along_worst_axis_1e-16_ohm_m2": 499}, "ground_state": {"method": "r²SCAN+U+rVV10", "program": "dft", "energy_above_hull_meV_per_atom": 66, "magnetic_order": "none"}, "notes_on_the_results": {"notes": ["The plasma frequency is 0.80 eV along c, 0.30 normal to the bc plane and 0.29 along b, with a root mean square of 0.52. On their own k-mesh, these sums have 0.17 states per eV and atom at the Fermi level.", "The resistivity times λ is 128 × 10⁻¹⁶ Ω m² at 2° from c, 479 at 2° from the normal to the bc plane and 499 along b, with a harmonic mean of 252.", "In this method it has few carriers, whose number rests on a slight overlap of the bands, so these figures are only rough.", "The remaining notes are on the crystal's structure and ground state.", "The crystal comes out as a metal with its U, which suits insulators: a U favours moments, and an order of charges or orbitals that would open a gap can be missed."]}, "run_times": {"this_property": ["r²SCAN+U+rVV10 single point with band energies, 5 runs (14 atoms, 288 k-points): from 25 s (bands at 70 k-points) to 84 s (bands at 320 k-points) on 16 vCPUs (Intel Xeon), summing to 4.1 min.", "BoltzTraP2, band interpolation and Boltzmann transport, 3 runs (14 atoms, 5 bands): from 3 s (70 irreducible k-points) to 5 s (475 irreducible k-points) on 4 vCPUs (AMD EPYC), summing to 12 s.", "Together these used 66 vCPU-minutes."]}}